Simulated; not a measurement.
{"formula": "Tl2SnS3", "space_group": "C2/m", "property": "relaxed structure and ground state", "method": {"name": "vdW-DF2", "program": "VASP 6.6.1", "in_general": "The crystal is relaxed with density functional theory in VASP, a plane-wave PAW code, using vdW-DF2, a nonlocal van der Waals functional, with spin. DFT starts from a learned potential's guess (PET-MAD or PET-OMat) where that lies near the starting structure, and from the starting structure too where the guess goes far. A few collinear magnetic orders are tried wherever a moment survives, and the relaxation keeps the starting symmetry unless such an order lowers it. All this is at 0 K, for perfectly ordered crystals, without zero-point energy, spin–orbit coupling or a Hubbard U. VASP gives the energies, forces and stresses, and our own optimiser moves the atoms and the cell, with the stress corrected for the finite cutoff.", "caveats": ["Spin–orbit coupling, which is left out, may narrow or close this gap. In our tests on 202 insulators with thallium, pooled over methods from PBE and r²SCAN to hybrids and G₀W₀, it took 0.15 eV off the gap in the median, and up to 1.0."]}, "values": {"volume_Å3_per_atom": 31.36, "density_g_per_cm3": 5.5, "formation_energy_eV_per_atom": -0.504, "band_gap_eV": 0.78, "least_direct_gap_eV": 0.78, "magnetic_order": "none"}, "structure": {"cell": {"a": 24.011, "b": 4.053, "c": 7.737, "beta": 91.88}, "sites": [["Tl", "4i", 0.0084, 0, 0.252], ["Tl", "4i", 0.162, 0, 0.7698], ["Sn", "4i", 0.3499, 0, 0.7349], ["S", "4i", 0.2155, 0, 0.2669], ["S", "4i", 0.4099, 0, 0.4872], ["S", "4i", 0.4115, 0, 0.9919]], "relaxed_in": "vdW-DF2", "starting_structure": "a measured one from the Crystallography Open Database", "before_relaxation": {"space_group": "C2/m", "cell": {"a": 23.052, "b": 3.837, "c": 7.386, "beta": 94.04}, "sites": [["Tl", "4i", 0.0059, 0, 0.2525], ["Tl", "4i", 0.1636, 0, 0.7875], ["Sn", "4i", 0.3509, 0, 0.7188], ["S", "4i", 0.2141, 0, 0.288], ["S", "4i", 0.4106, 0, 0.472], ["S", "4i", 0.413, 0, 0.9884]]}}, "measured": ["Measured at an unlisted temperature: a = 23.052 Å, b = 3.837 Å, c = 7.386 Å and β = 94.04° (Monatshefte für Chemie 115, 1133, 1984; COD 1540278). The relaxed volume is 15.5% larger. In the measured cell, the relaxed fractional coordinates put every atom within 0.17 Å of its measured place."], "notes_on_the_results": {"notes": ["Relaxed Tl₂SnS₃: space group C2/m, 12 atoms in the primitive cell, 31.36 Å³ per atom, 5.50 g/cm³", "Neighbours: Tl1 has 8 S at 3.41 to 3.65 Å [TlS₈ cube]. Tl2 has 6 S (4 at 3.29 and 2 at 3.59 Å) [1 more S at 4.01 Å]. Sn has 4 S (1 at 2.43, 1 at 2.44 and 2 at 2.56 Å) [SnS₄ tetrahedron, angles 104 to 112°]. S1 has 2 Sn at 2.56 Å (104° apart) and 2 Tl at 3.59 Å. S2 has 1 Sn at 2.43 Å and 6 Tl (2 at 3.29, 2 at 3.43 and 2 at 3.65 Å). S3 has 1 Sn at 2.44 Å and 6 Tl (2 at 3.29, 2 at 3.41 and 2 at 3.64 Å). The shortest Tl–Tl distance is 3.87 Å and Tl–Sn 3.96 Å.", "Formation energy: −0.504 eV per atom, from hcp Tl (space group P6_3/mmc), grey Sn (space group Fd-3m) and orthorhombic S₈ (space group Fddd).", "Magnetism: no moments survive from a start with parallel spins.", "Band gap (vdW-DF2): 0.78 eV, direct, at Γ. Spin–orbit coupling, which is left out, may narrow or close this gap. In our tests on 202 insulators with thallium, pooled over methods from PBE and r²SCAN to hybrids and G₀W₀, it took 0.15 eV off the gap in the median, and up to 1.0."]}, "run_times": {"this_calculation": ["VASP, vdW-DF2 single point (12 atoms, 15 k-points, spin-polarised, light settings): 1.8 min on 16 vCPUs (AMD EPYC).", "The learned potential PET-OMat, finite-difference Hessian to precondition DFT's relaxation, 2 runs (12 atoms): 11 to 12 s each on 4 vCPUs (AMD EPYC).", "VASP, vdW-DF2 relaxation, 2 runs (12 atoms): 5.7 min (60 k-points, 3 steps) and 7.3 min (36 k-points, 6 steps) on 16 vCPUs.", "VASP, vdW-DF2 single point with band energies (12 atoms, 60 k-points, bands at 137 k-points): 4.9 min on 16 vCPUs (AMD EPYC).", "Together these used 5.3 vCPU-hours."]}}